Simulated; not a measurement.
{"material": "amorphous SiO₂/largely crystalline HfO₂ with an oxide layer of 50% Ge and 50% V, at 3.6×10¹⁴ cations/cm²", "family": "thinner and thicker dipole layers between amorphous silica and largely crystalline hafnia", "design": {"dopant": "V", "codopant": "Ge", "share": 50, "cations": 4}, "added_cations_1e14_per_cm2": {"Ge": 1.81, "V": 1.81}, "method": "Learned potentials made this structure. NEP89 quenched the two films, and PET-MAD relaxed them, and then, with every mass set to 25 u, melted the middle of the stack at 5000 K, held it at 3200 K for 4.5 ps, cooled it to 1400 K in 9 ps and then to 100 K, and relaxed it. r²SCAN at 500 eV (PAW, Γ point, dipole correction) then relaxed it for up to 12 steps, towards 0.12 eV/Å. Atoms tagged 0 stayed where the potentials put them, and those tagged 2 moved as one body. The undoped stacks' and crystalline oxides' values were calculated beforehand in the DFT code, with the same PAW files. A threshold shift is the vacuum step of a blank, which is the same stack with a layer of HfO₂, less this stack's. The blank's layer has as many cations as this one. What HSE06 adds to the blank is taken from a blank with eight. No cell was tested for whether bonds still join the silica to the hafnia.", "check_against_measurements": "At this dose the method failed its check. With La, Al and Y, mean shifts from the blank were 0.165 V off, where predicting no shift gives 0.166, though the three came out in the measured order. From the stack with no layer, which wasn't the check's zero, they were 0.05 V off. The measured values were interpolated or scaled from other doses, and the other elements and quantities are unchecked at this one. No measured shift was compared for Ge. No measured shift was compared for V.", "limits": "There is no silicon channel, gate metal or fixed charge, and the layer was put at the interface by hand. The potentials have no explicit long-range electrostatics. PET-MAD's energies favour large dipoles more than r²SCAN's do, so it probably exaggerates differences between layers. The slab's free faces can set its gap. The melt's height is fixed by an assumed volume for each oxide, which the added thickness mostly repeats.", "note": "This is one small glass. Its step scatters from glass to glass by 0.6 to 1.2 V, depending on the layer, so only the mean of many is a prediction. A state's shares are as the DFT code divides it among the atoms, and another division would give other shares.", "zero_of_the_shifts": "The blank only adds HfO₂ to HfO₂, which should shift nothing, yet its vacuum step lies 0.21 ± 0.05 V from that of the stack with no layer, for an unknown cause. So the zero of these shifts is unsure by about that much, and those from the blank were mostly more negative than the measured ones. This layer's mean shift is negative from the blank and positive from the stack with no layer, so the calculation doesn't show which way it moves a threshold.", "threshold_shift_of_all_cells_V": {"mean": -0.14, "standard_error": 0.072, "cells": 121, "mean_from_the_stack_with_no_layer": 0.063}, "r2SCAN": {"vacuum_step_hafnia_less_silica_eV": -1.491, "slab_gap_eV": 2.164, "highest_filled_state_shares": {"O": 0.95, "Si": 0.01, "Hf": 0.03, "V": 0.0, "Ge": 0.0}, "lowest_empty_state_shares": {"O": 0.26, "Si": 0.0, "Hf": 0.03, "V": 0.71, "Ge": 0.0}, "threshold_shift_V": -0.019, "largest_force_left_eV_per_angstrom": 0.17, "dopants": {"Ge": {"effective_coordination_number": 3.98, "oxygen_bond_angstrom": 1.742, "share_of_its_oxygens_on_Si": 0.75, "share_of_its_oxygens_on_Hf": 0.25}, "V": {"effective_coordination_number": 3.98, "oxygen_bond_angstrom": 1.771, "share_of_its_oxygens_on_Si": 0.0, "share_of_its_oxygens_on_Hf": 1.0}}, "Si_O_Si_bridges": 42, "oxygens_on_one_Si": 12, "O_O_bonds": 0}, "structure_from_the_learned_potentials": {"cell_angstrom": [10.5, 10.5, 28.0], "elements": "O O O O O O Si O Si Si Si O O O O O Si Si Si O O O O O O Si Si Si O O O Si O O O O Si O O O O Si O O O O Si Si O O Si Si O O Si O O O O O Si Si Si Si O O O Si O O O Si O O Hf O O Hf O Hf O O O Hf O Hf O O O O Hf O Hf Hf Hf Hf O O O O O O Hf O O O Hf O Hf O O O O Hf O O Hf Hf O O O Hf O O Hf O Hf O O O Hf Hf O O O Hf Hf O O O O Hf O O O O O V O V O O O Ge Ge O O", "tags": "1011100110110100010100100110001000010111100100001000111100111110010101012111221222212211122121112112112221111211222212122112211221112212211122211111111111111", "positions_angstrom": [[5.954, 4.201, 9.366], [5.072, 6.774, 6.479], [5.272, 6.552, 10.084], [7.648, 4.452, 11.506], [0.794, 8.178, 11.873], [7.881, 7.636, 6.142], [1.552, 8.604, 6.484], [6.749, 8.498, 10.954], [4.642, 5.158, 9.556], [4.148, 9.952, 6.317], [7.666, 9.783, 11.262], [3.7, 4.506, 10.714], [2.979, 3.093, 6.386], [9.439, 4.626, 14.527], [3.766, 5.393, 8.209], [9.77, 1.144, 8.574], [4.413, 2.364, 6.618], [6.566, 9.256, 13.888], [8.202, 1.289, 8.977], [4.362, 4.072, 16.256], [1.189, 4.68, 7.968], [5.832, 3.13, 6.31], [1.216, 0.344, 11.898], [2.469, 7.542, 7.349], [9.342, 5.638, 5.421], [1.813, 7.007, 11.309], [2.814, 0.694, 11.814], [9.357, 4.074, 5.867], [6.7, 7.83, 8.333], [0.802, 9.751, 7.348], [1.332, 6.61, 9.792], [0.252, 5.694, 8.829], [4.373, 0.968, 5.769], [9.897, 6.681, 7.828], [2.63, 5.498, 5.886], [8.028, 6.546, 10.099], [3.447, 0.871, 8.771], [7.91, 2.545, 9.912], [0.525, 9.683, 9.77], [5.69, 2.717, 11.519], [9.402, 6.103, 12.419], [7.42, 2.819, 6.59], [1.883, 1.278, 8.588], [9.435, 0.999, 14.856], [0.444, 3.66, 5.779], [4.423, 2.023, 8.206], [1.805, 4.212, 6.511], [0.62, 0.262, 8.587], [6.952, 10.25, 12.642], [3.784, 10.035, 7.909], [9.432, 7.019, 6.288], [6.34, 7.835, 6.756], [2.964, 2.227, 12.306], [9.889, 4.918, 9.97], [6.663, 7.335, 9.854], [3.268, 7.726, 11.73], [8.34, 2.939, 5.181], [7.462, 1.465, 7.523], [5.2, 8.438, 13.634], [3.559, 0.567, 10.36], [5.26, 4.161, 14.872], [8.807, 5.512, 11.062], [3.644, 8.558, 13.108], [3.541, 6.37, 6.934], [8.438, 3.956, 7.265], [7.618, 0.058, 9.84], [2.795, 9.296, 5.612], [6.78, 3.466, 10.57], [5.598, 9.187, 6.192], [9.231, 9.716, 11.709], [0.24, 7.899, 5.745], [0.302, 9.611, 11.353], [7.673, 3.056, 20.8], [10.434, 7.588, 14.859], [9.184, 9.597, 15.435], [2.679, 8.128, 14.348], [7.672, 10.057, 20.801], [3.834, 1.303, 21.298], [2.95, 9.594, 17.12], [1.169, 6.552, 22.393], [7.717, 1.305, 22.758], [10.201, 6.554, 20.999], [10.2, 3.053, 21.001], [4.314, 2.566, 17.917], [2.464, 4.802, 22.769], [1.169, 3.052, 22.393], [6.414, 7.954, 18.685], [1.211, 4.757, 18.861], [6.588, 5.504, 18.481], [7.716, 4.804, 22.756], [6.424, 3.051, 22.387], [6.715, 10.331, 15.136], [9.086, 4.803, 21.285], [0.768, 2.689, 18.87], [8.034, 6.024, 15.191], [4.703, 6.607, 18.568], [0.023, 1.302, 22.814], [9.083, 5.125, 19.156], [6.214, 5.489, 14.803], [5.277, 1.301, 22.819], [3.787, 8.386, 19.222], [4.314, 4.269, 13.555], [1.17, 10.051, 22.394], [0.022, 4.803, 22.815], [2.423, 6.556, 20.812], [6.221, 2.807, 14.7], [7.833, 3.599, 18.302], [2.328, 2.933, 17.568], [0.434, 5.916, 13.823], [10.199, 10.052, 21.002], [8.547, 9.858, 17.213], [9.471, 1.421, 19.184], [4.947, 10.052, 21.006], [6.423, 6.551, 22.387], [2.464, 1.305, 22.77], [5.276, 8.301, 22.818], [1.754, 8.102, 16.107], [9.087, 1.302, 21.286], [7.725, 1.947, 16.758], [2.422, 3.057, 20.81], [7.674, 6.556, 20.8], [2.36, 4.93, 16.944], [0.911, 6.541, 17.096], [2.464, 8.304, 22.767], [3.836, 8.302, 21.296], [8.209, 6.982, 16.953], [0.49, 6.616, 19.023], [5.276, 4.802, 22.818], [7.716, 8.304, 22.755], [6.078, 2.916, 18.587], [10.059, 9.972, 18.485], [9.18, 2.849, 15.606], [0.022, 8.301, 22.815], [4.947, 3.052, 21.006], [1.196, 8.59, 18.886], [6.424, 10.051, 22.388], [9.087, 8.302, 21.285], [3.75, 0.918, 19.093], [4.835, 1.251, 16.572], [3.933, 4.858, 19.054], [4.948, 6.551, 21.004], [3.834, 4.802, 21.297], [2.422, 10.058, 20.811], [1.627, 4.952, 15.152], [3.47, 6.721, 17.006], [3.533, 10.157, 12.814], [10.124, 3.062, 17.275], [7.678, 6.901, 18.601], [7.759, 8.226, 14.397], [2.749, 9.919, 18.728], [9.251, 7.988, 19.158], [1.295, 0.646, 18.651], [7.952, 4.418, 16.478], [6.347, 1.412, 15.799], [4.167, 3.449, 12.039], [1.67, 5.76, 12.312], [0.417, 9.56, 16.517]]}, "structure_after_r2SCAN": {"cell_angstrom": [10.5, 10.5, 28.0], "elements": "O O O O O O Si O Si Si Si O O O O O Si Si Si O O O O O O Si Si Si O O O Si O O O O Si O O O O Si O O O O Si Si O O Si Si O O Si O O O O O Si Si Si Si O O O Si O O O Si O O Hf O O Hf O Hf O O O Hf O Hf O O O O Hf O Hf Hf Hf Hf O O O O O O Hf O O O Hf O Hf O O O O Hf O O Hf Hf O O O Hf O O Hf O Hf O O O Hf Hf O O O Hf Hf O O O O Hf O O O O O V O V O O O Ge Ge O O", "tags": "1011100110110100010100100110001000010111100100001000111100111110010101012111221222212211122121112112112221111211222212122112211221112212211122211111111111111", "positions_angstrom": [[5.902, 4.191, 9.423], [5.072, 6.774, 6.479], [5.225, 6.58, 10.089], [7.681, 4.36, 11.544], [0.71, 8.191, 11.866], [7.881, 7.636, 6.142], [1.552, 8.604, 6.484], [7.0, 8.332, 10.945], [4.608, 5.174, 9.568], [4.148, 9.952, 6.317], [7.684, 9.752, 11.223], [3.598, 4.535, 10.664], [2.979, 3.093, 6.386], [9.106, 4.93, 14.404], [3.766, 5.393, 8.209], [9.77, 1.144, 8.574], [4.413, 2.364, 6.618], [6.362, 9.337, 13.771], [8.202, 1.289, 8.977], [4.003, 4.274, 16.142], [1.189, 4.68, 7.968], [5.832, 3.13, 6.31], [1.198, 0.358, 11.894], [2.469, 7.542, 7.349], [9.342, 5.638, 5.421], [1.735, 7.023, 11.284], [2.79, 0.718, 11.796], [9.357, 4.074, 5.867], [6.7, 7.83, 8.333], [0.802, 9.751, 7.348], [1.287, 6.64, 9.763], [0.252, 5.694, 8.829], [4.373, 0.968, 5.769], [9.897, 6.681, 7.828], [2.63, 5.498, 5.886], [7.88, 6.242, 9.856], [3.447, 0.871, 8.771], [7.812, 2.487, 9.942], [0.478, 9.694, 9.778], [5.596, 2.773, 11.589], [9.296, 6.272, 12.165], [7.42, 2.819, 6.59], [1.883, 1.278, 8.588], [9.129, 1.213, 14.585], [0.444, 3.66, 5.779], [4.423, 2.023, 8.206], [1.805, 4.212, 6.511], [0.62, 0.262, 8.587], [6.808, 10.253, 12.486], [3.784, 10.035, 7.909], [9.432, 7.019, 6.288], [6.34, 7.835, 6.756], [2.894, 2.248, 12.282], [9.91, 4.853, 9.934], [6.665, 7.254, 9.816], [3.173, 7.757, 11.661], [8.34, 2.939, 5.181], [7.462, 1.465, 7.523], [5.096, 8.38, 13.499], [3.554, 0.575, 10.356], [4.94, 4.348, 14.793], [8.75, 5.436, 10.937], [3.544, 8.577, 13.041], [3.541, 6.37, 6.934], [8.438, 3.956, 7.265], [7.663, -0.007, 9.786], [2.795, 9.296, 5.612], [6.719, 3.441, 10.623], [5.598, 9.187, 6.192], [9.213, 9.815, 11.789], [0.24, 7.899, 5.745], [0.263, 9.646, 11.362], [7.27, 3.275, 20.602], [10.322, 7.952, 14.648], [9.019, 9.803, 15.172], [2.547, 8.226, 14.266], [7.27, 10.276, 20.602], [3.431, 1.522, 21.099], [2.616, 9.908, 16.956], [0.766, 6.77, 22.194], [7.314, 1.524, 22.559], [9.798, 6.772, 20.8], [9.797, 3.272, 20.802], [4.015, 2.826, 17.768], [2.061, 5.021, 22.57], [0.766, 3.27, 22.195], [6.037, 8.198, 18.566], [0.786, 5.009, 18.649], [6.079, 5.773, 18.239], [7.313, 5.023, 22.557], [6.021, 3.27, 22.189], [6.25, 10.492, 14.915], [8.684, 5.022, 21.086], [0.442, 2.942, 18.67], [7.676, 6.123, 15.25], [4.306, 6.863, 18.395], [-0.38, 1.521, 22.615], [8.62, 5.193, 18.995], [5.851, 5.69, 14.798], [4.874, 1.52, 22.62], [3.399, 8.66, 19.03], [4.041, 4.446, 13.451], [0.767, 10.27, 22.195], [-0.381, 5.022, 22.616], [2.02, 6.774, 20.613], [5.908, 3.01, 14.604], [7.666, 3.42, 18.214], [2.011, 3.173, 17.451], [0.157, 6.188, 13.663], [9.796, 10.271, 20.803], [8.253, 10.016, 16.92], [8.932, 1.747, 18.944], [4.544, 10.271, 20.807], [6.02, 6.77, 22.188], [2.061, 1.524, 22.571], [4.873, 8.52, 22.62], [1.494, 8.346, 15.951], [8.684, 1.521, 21.087], [7.451, 2.025, 16.53], [2.019, 3.276, 20.612], [7.271, 6.775, 20.602], [1.984, 5.153, 16.78], [0.558, 6.802, 16.895], [2.061, 8.523, 22.568], [3.433, 8.521, 21.097], [7.952, 7.141, 16.933], [0.084, 6.894, 18.799], [4.873, 5.021, 22.62], [7.313, 8.522, 22.556], [5.811, 3.085, 18.4], [9.678, 10.166, 18.249], [8.855, 3.051, 15.362], [-0.381, 8.52, 22.617], [4.544, 3.271, 20.807], [0.839, 8.82, 18.656], [6.021, 10.27, 22.189], [8.684, 8.521, 21.086], [3.371, 1.174, 18.923], [4.513, 1.482, 16.45], [3.541, 5.1, 18.878], [4.545, 6.77, 20.805], [3.431, 5.02, 21.098], [2.019, 10.277, 20.612], [1.255, 5.123, 15.012], [3.092, 6.959, 16.829], [3.515, 10.187, 12.785], [9.87, 3.157, 16.997], [7.21, 7.023, 18.5], [7.575, 8.384, 14.349], [2.379, 10.189, 18.56], [8.893, 8.252, 18.999], [0.87, 0.897, 18.534], [7.671, 4.496, 16.417], [6.012, 1.556, 15.633], [4.043, 3.509, 12.007], [1.53, 5.808, 12.302], [0.154, 9.847, 16.354]]}, "run_times": ["melt and quench of 2 cells with the learned potential PET-MAD, 64 runs (157 atoms): 1,964 to 4,456 s each on 4 vCPUs (AMD EPYC, Intel Xeon).", "r²SCAN relaxation, 128 runs (157 atoms): 90 to 927 s each on 16 vCPUs (AMD EPYC, Intel Xeon).", "HSE06 single point, 4 runs (157 atoms): 409 to 701 s each on 16 vCPUs (AMD EPYC)."]}